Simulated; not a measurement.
{"formula": "SrGa2O4", "space_group": "P2_1/c", "property": "the electronic and static permittivities, Born charges and optical vibrations at Γ", "method": {"name": "the dielectric response, starting from the crystal as relaxed in HSEsol", "program": "our DFT code", "run_in": "HSEsol", "by_quantity": ["birefringence: HSEsol, of the electrons alone, at long wavelengths; in size", "refractive index: HSEsol, of the electrons alone, at long wavelengths"], "in_general": "Perturbation theory gives the electronic permittivity and, except in most magnets, the Born charges. Where it can't take the ground state's functional, another stands in. Harmonic vibrations give the ions' part. Against measurements, r²SCAN's electronic permittivity was typically 5% off (HSE06's 2%), at worst 31% high or 66% low, and the top frequency 3%. Across 120 crystals, r²SCAN's static permittivity was typically 4% off below 20, and 21% above. Our DFT code gives the electrons' response and force constants. A repeat uses VASP. Our own scripts take slopes where runs give only forces or Berry phases, impose symmetry and sum rules, find the modes, and apply Gonze and Lee's formulas.", "caveats": ["Our DFT code calculated the response to a field and the vibrations at Γ by perturbation theory in HSEsol, for the relaxed crystal. The force constants come from a coarser k-mesh than usual, and are corrected by the change that r²SCAN shows between the two. The field's k-mesh was a little too coarse. So the response is corrected by two thirds of the change that r²SCAN shows from that mesh to a converged one, since HSE06's electronic permittivity changed by about that share in our tests.", "Those differ slightly, which adds to the error of any difference between the runs, and can by itself fail a check."]}, "values": {"electronic_permittivity": 3.06, "static_permittivity": 9.8, "refractive_index": 1.749, "birefringence": 0.038, "lowest_optical_vibration_at_Γ_in_cm⁻¹": 51, "highest_vibration_at_Γ_without_the_longitudinal_shift_in_cm⁻¹": 795, "highest_vibration_at_Γ_with_the_longitudinal_shift_in_cm⁻¹": 807}, "structure": {"cell": {"a": 8.318, "b": 8.922, "c": 10.612, "beta": 94.11}, "sites": [["Sr", "4e", 0.003, 0.2125, 0.3692], ["Sr", "4e", 0.464, 0.7378, 0.1503], ["Ga", "4e", 0.1775, 0.056, 0.1404], ["Ga", "4e", 0.2211, 0.5642, 0.3695], ["Ga", "4e", 0.2943, 0.1076, 0.6202], ["Ga", "4e", 0.3045, 0.5947, 0.8903], ["O", "4e", 0.0216, 0.0115, 0.8206], ["O", "4e", 0.1524, 0.2436, 0.0752], ["O", "4e", 0.2176, 0.5656, 0.0423], ["O", "4e", 0.2274, 0.7492, 0.2923], ["O", "4e", 0.2597, 0.5853, 0.5395], ["O", "4e", 0.2826, 0.0794, 0.2987], ["O", "4e", 0.3519, 0.0594, 0.7856], ["O", "4e", 0.4899, 0.1602, 0.5658]], "relaxed_in": "HSEsol", "starting_structure": "a calculated one from the Materials Project"}, "notes_on_the_results": {"notes": ["Our DFT code calculated the response to a field and the vibrations at Γ by perturbation theory in HSEsol, for the relaxed crystal. The force constants come from a coarser k-mesh than usual, and are corrected by the change that r²SCAN shows between the two. The field's k-mesh was a little too coarse. So the response is corrected by two thirds of the change that r²SCAN shows from that mesh to a converged one, since HSE06's electronic permittivity changed by about that share in our tests. Uncorrected, its mean is 3.04.", "Electronic permittivity ε∞, with the ions held: 3.07 along b, and from 2.99 to 3.12 in the plane of a and c, with a mean of 3.06. Well below the gap and above the vibrations, the mean gives a refractive index of 1.749, and the birefringence is 0.038.", "Born charges in e, as means over directions, with their range over an element's sites: Sr +2.48, Ga +2.66 to +2.69, O −1.98 to −1.93.", "Static permittivity, with the ions free and the cell held: 10.1 along b, and from 8.31 to 10.9 in the plane of a and c, with a mean of 9.78. Of the 6.72 that the ions add to the mean, 0.46 comes from the vibration at 84 cm⁻¹ (kinetic energy 59% Sr, 24% O and 17% Ga). The lowest vibration that adds 0.1 or more is at 68 cm⁻¹ (59% Sr, 24% O and 17% Ga), and adds 0.22. The polar vibrations' mean frequency, weighted by what each adds and taken over inverse squares, is 140 cm⁻¹. That leaves out those under 68 cm⁻¹, which together add only 0.08.", "Optical vibrations at Γ, without the longitudinal shift, run from 51 to 795 cm⁻¹, and number 165. The lowest one's kinetic energy is 42% Sr, 30% Ga and 28% O, and the highest one's 94% O. With the field that a long polar wave brings, the highest frequency in any direction is 807 cm⁻¹."]}, "run_times": {"this_calculation": ["Our DFT code, HSEsol DFPT Γ-point phonons with their ground state (56 atoms, 6 k-points): 4.4 h on 32 vCPUs (Intel Xeon).", "Our DFT code, r²SCAN DFPT Γ-point phonons with their ground state, 2 runs (56 atoms): 3.9 min (6 k-points) and 4.0 min (12 k-points) on 16 vCPUs (AMD EPYC).", "Our DFT code, HSEsol single point (56 atoms, 4 k-points): 5.5 min on 16 vCPUs (AMD EPYC).", "Our DFT code, HSEsol DFPT permittivity and Born charges with their ground state (56 atoms, 4 k-points): 38 min on 32 vCPUs (AMD EPYC).", "Our DFT code, r²SCAN DFPT permittivity and Born charges with their ground state (56 atoms, 4 k-points): 3.6 min on 16 vCPUs (Intel Xeon).", "Our DFT code, r²SCAN DFPT permittivity and Born charges with their ground state (56 atoms, 12 k-points, further k-points of its own for the field's response): 62 s on 16 vCPUs (AMD EPYC).", "Together these used 167 vCPU-hours."]}}